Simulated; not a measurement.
{"formula": "Ru5ZnAl6", "space_group": "Immm", "property": "optical response and colour of a metal", "method": {"name": "r²SCAN", "program": "dft", "known_error": "In our tests on 21 metals, its reflectance near 633 nm missed the measured one by 4 percentage points in the median, but by 19 to 28 in copper, TiN and AuAl₂, and in an earlier test by 38 in VN."}, "notes": ["The spectrum is that of independent particles, without local fields or spin–orbit coupling. The free electrons' damping isn't calculated, but taken as 0.1 eV. The transitions between bands are smeared by 0.1 eV, and their lifetimes, which would smooth peaks and dips, are left out.", "A reflectance is a flat surface's at normal incidence, and the colour is that of its mirror reflection in daylight. They and ε are means over polarisations. The film is free-standing and has that mean ε, and the sunlight is AM1.5G. The sphere is far smaller than the wavelength, and a value for a range is a mean over photon energy.", "The lowest plasmon is taken as the first energy at which ε₁ rises through zero with an ε₂ under 2, or under 5 if that zero is sharp. The strongest peak of energy loss can lie far higher. Over 8 eV ε₁ often grazes zero, so the plasmon can be many eV wide, and another zero could have counted. Its energy hasn't been tested against measurement."], "values": {"unscreened_plasma_energy_of_free_electrons_eV": 3.94, "least_unscreened_plasma_energy_over_polarisations_eV": 3.33, "polarisation_of_plasmon_and_onset": "along a", "lowest_plasmon_eV": 22.47, "interband_onset_eV": null, "reflectance_percent": {"450 nm": 44, "550 nm": 50, "633 nm": 50, "650 nm": 50}, "permittivity_at_633_nm": {"ε1": 2.4, "ε2": 18}, "interband_ε2": {"0.5 eV": 42, "0.75 eV": 37, "1 eV": 26, "1.25 eV": 22, "1.5 eV": 21, "2 eV": 18, "3 eV": 11, "5 eV": 6.1}, "colour_CIELAB": {"L*": 76, "a*": -1, "b*": 6, "C*": 6}, "sunlight_absorbed_by_an_opaque_piece_percent": 47, "daylight_through_a_10_nm_film_percent": 28, "width_of_hyperbolic_range_eV": 0.0, "absorption_of_a_small_sphere_in_water_um2_per_um3": {"400 to 700 nm": 17, "700 to 1350 nm": 6.6}, "mean_interband_ε2_from_800_to_2500_nm": 29}, "structure": {"cell": {"a": 4.201, "b": 6.132, "c": 12.476}, "sites": [["Ru", "2a", 0, 0, 0], ["Ru", "4i", 0, 0, 0.3504], ["Ru", "4j", 0.5, 0, 0.1705], ["Zn", "2d", 0.5, 0, 0.5], ["Al", "4h", 0, 0.2786, 0.5], ["Al", "8l", 0, 0.2359, 0.1736]], "relaxed_in": "r²SCAN", "starting_structure": "a calculated one from the Alexandria database"}, "ground_state": {"method": "r²SCAN", "program": "dft", "energy_above_hull_meV_per_atom": 0, "magnetic_order": "none"}, "notes_on_the_results": {"notes": ["The free electrons' plasma energy is 3.94 eV (4.9 along a, 3.4 along b and 3.3 along c). The plasmon is given for light polarised along a, where the crystal conducts best. That polarisation's ε₁ first rises through zero at 1.27 eV, but with an ε₂ of 15 that is too damped to count as a plasmon. The lowest zero that is sharp, or has little loss, is the plasmon at 22.47 eV.", "Up to 8 eV, the mean ε₂ of the transitions between bands has a local peak of 45 at 0.6 eV. For light polarised along a, the ε₂ of the transitions between bands is already over 1 at 0.3 eV, the lowest energy that is looked at, so no onset is given. A clear window, in which it stays under 1 just above the plasmon, is looked for only where the plasmon lies under 5 eV.", "At 633 nm, by axis, ε is 6.4 + 16i along a, −3.1 + 22i along b and 3.8 + 16i along c. Depending on the polarisation, it reflects 45% along a, 58% along b and 47% along c, a contrast of 13 points.", "The absorption of a small sphere of it in water has no strong, clear peak between 0.5 and 5 eV, but rises to 41 μm² per μm³ by 5 eV. The sphere's plasmon needs ε₁ near −3.5 and a small ε₂.", "From 1.58 eV to 3.58 eV, ε₁ is negative for one polarisation and positive for another, and that is the widest of several such stretches. But to count as hyperbolic it has to be larger in size than ε₂ in both, and no such range is 0.05 eV wide. Within that stretch it comes nearest at 2.04 eV, where ε is 5.8 + 17i along a, −3.2 + 20i along b and 3.3 + 16i along c."]}, "run_times": {"this_property": ["r²SCAN single point with independent-particle optics (12 atoms, 360 k-points, 180-point k-mesh for the optics, 132 bands, k·p interpolation between the k-points): 2.0 min on 4 vCPUs (AMD EPYC)."]}}